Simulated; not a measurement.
{"material": "amorphous In₄₃Ga₄₀Zn₁₇ oxide", "nominal_atomic_percent": {"Ga": 16.56, "In": 17.81, "O": 58.59, "Zn": 7.04}, "how_its_cells_were_made": "The learned potential PET-MAD-S 1.6 cooled 6 melts of about 99 atoms (starting temperature 3000 to 3500 K) at 67 to 76 K/ps, with its pressure corrected to DFT's, to 45% of their starting temperature, and then to 300 K in a few ps. VASP, in r²SCAN+rVV10 without spin, then relaxed each glass's atoms and volume at 0 K. Springs kept the hot anions from pairing. So fast a quench leaves more disorder than a real glass has, and the composition may really crystallise or unmix.", "cell": "Number 5 of 6. One cell's values scatter about the glass's.", "atoms_in_the_cell": {"Ga": 17, "In": 17, "O": 58, "Zn": 7}, "structure": {"method": "A learned potential's quench, last relaxed in r²SCAN+rVV10 by our DFT code.", "cubic_cell_side_angstrom": 10.681, "positions_angstrom": {"Ga": [[3.58, 9.29, 10.39], [5.32, 1.81, 6.49], [8.87, 8.73, 10.49], [10.11, 9.18, 7.92], [7.82, 5.92, 5.25], [2.02, 8.99, 2.49], [4.48, 5.76, 0.54], [0.49, 2.22, 7.62], [7.89, 9.19, 4.78], [1.02, 1.93, 2.37], [2.44, 1.82, 4.82], [5.29, 9.16, 6.75], [6.35, 9.82, 1.56], [4.82, 4.49, 4.48], [9.36, 4.12, 2.13], [3.92, 2.15, 9.42], [7.51, 6.77, 1.62]], "In": [[0.79, 6.32, 7.34], [1.98, 5.2, 3.12], [8.15, 0.85, 7.01], [5.23, 7.29, 3.43], [1.07, 0.63, 10.31], [2.27, 10.22, 7.51], [2.79, 4.09, 6.76], [1.59, 4.1, 10.34], [4.03, 2.42, 1.83], [3.78, 6.87, 8.56], [1.25, 7.32, 0.01], [9.09, 5.4, 9.91], [6.97, 1.84, 3.57], [2.37, 7.76, 5.18], [10.22, 7.33, 3.31], [6.16, 4.38, 8.04], [6.32, 0.52, 9.6]], "O": [[9.51, 8.47, 1.66], [2.71, 1.25, 3.02], [5.02, 5.39, 9.47], [3.58, 7.38, 0.23], [3.08, 0.5, 9.3], [0.81, 8.43, 6.88], [0.54, 1.59, 4.28], [5.99, 0.05, 7.42], [3.71, 6.01, 4.02], [0.72, 4.15, 7.11], [0.85, 9.19, 3.92], [2.75, 3.67, 4.63], [9.65, 2.22, 6.6], [6.25, 5.71, 4.37], [7.08, 5.94, 6.98], [0.91, 6.35, 4.64], [6.96, 1.91, 5.65], [0.5, 3.77, 2.58], [8.13, 3.94, 8.62], [8.63, 7.54, 4.74], [0.22, 2.57, 9.44], [8.44, 10.62, 3.74], [2.77, 8.69, 8.86], [3.52, 9.26, 6.13], [5.51, 7.94, 8.05], [5.82, 6.03, 1.71], [9.15, 9.91, 6.16], [10.56, 0.9, 1.34], [4.89, 3.84, 6.28], [8.18, 1.06, 9.03], [8.56, 3.81, 0.54], [7.84, 10.23, 0.54], [10.63, 8.72, 9.82], [5.3, 9.74, 0.03], [2.13, 2.26, 0.69], [6.81, 8.32, 2.5], [2.92, 3.5, 8.8], [9.57, 6.29, 8.08], [1.89, 6.01, 9.18], [1.45, 7.21, 2.13], [4.16, 1.12, 5.29], [5.33, 3.19, 3.26], [0.14, 5.46, 0.37], [2.89, 6.25, 6.71], [3.63, 8.76, 3.42], [7.9, 7.06, 10.5], [9.15, 4.71, 5.27], [3.21, 4.6, 1.29], [8.38, 8.98, 8.6], [8.72, 2.74, 3.17], [0.36, 0.18, 8.25], [5.45, 2.33, 8.28], [5.69, 0.42, 2.68], [2.15, 9.74, 0.83], [5.11, 1.97, 0.13], [8.83, 5.86, 2.53], [2.04, 1.64, 6.7], [6.06, 9.01, 5.05]], "Zn": [[9.27, 4.37, 7.13], [4.53, 10.34, 4.12], [8.93, 2.52, 9.89], [7.43, 7.4, 8.13], [9.27, 10.38, 2.0], [10.36, 10.59, 4.7], [9.84, 2.97, 4.76]]}}, "density": {"method": "The volume that VASP's r²SCAN+rVV10 gave after the learned potential's quench.", "known_error": "It was 4% from the measured density (root mean square) in 45 oxide glasses and dense films.", "g_per_cm3": 6.16}, "thermal_conductivity": {"method": "Calculated by the harmonic theory of Allen and Feldman, in r²SCAN+rVV10 without spin, by our plane-wave PAW DFT code. That relaxed the cell's atoms again at its volume, to 0.003 eV/Å, and found its force constants by perturbation theory, at 500 eV and Γ. They were interpolated to 4×4×4 wavevectors, with the long-ranged forces of the Born charges. A mode's diffusivity sums its couplings to the others by the heat flux, and we gave that sum's delta function a Gaussian's standard deviation of 1 meV, which is four spacings of the lower half of the modes. The modes have Bose–Einstein statistics, and the structure is frozen at every temperature. Anharmonicity, the long free paths of sound waves, any electrons' heat and a film's interfaces are left out.", "known_error": "It usually reads low, and it failed its check on films. For about 55 bulk oxide glasses at room temperature, it gave a median 0.8 of the measured value, and 0.65 to 1.1 for eight in ten. About a quarter of those were measured as diffusivities, which we multiplied by our own heat capacities. For 19 oxide and nitride films the median was 0.8 too, but that range was 0.5 to 1.6, and it predicted the changes between one laboratory's films no better than assuming none. In–Zn and In–Ga–Zn oxides read 0.45 to 0.75, and no oxide of Hf or Zr could be checked. Other temperatures are nearly unchecked, and the cold values can be much lower still, as Si₃N₄'s was at 100 K.", "at_300_k_w_per_m_k": 0.774, "along_x_y_and_z_at_300_k_w_per_m_k": [0.788, 0.742, 0.791], "by_temperature_w_per_m_k": {"100 K": 0.436, "150 K": 0.573, "200 K": 0.666, "250 K": 0.73, "300 K": 0.774, "400 K": 0.827, "500 K": 0.856, "600 K": 0.873}}, "dielectric_response": {"method": "Perturbation theory in r²SCAN+rVV10 by our DFT code, on a shifted 2×2×2 mesh, with the ions' part from the harmonic modes at Γ. One soft mode can dominate that part in a cell.", "known_error": "These weren't themselves checked against measurements. In 356 oxide cells both constants were a median 2% above those of a method in VASP, whose static constant erred by about 25% against measured oxides. That one was 1.6 to 1.8 times too high for five of nine films with much La or Zr, and only 0.4 to 0.6 of the four highest measured constants, those of Nb₂O₅, SrTa₂O₆, LaLuO₃ and a bismuth borate.", "electronic_dielectric_constant": 4.15, "static_dielectric_constant": 16.3, "mean_born_charges_e": {"Ga": 2.95, "In": 3.26, "O": -2.08, "Zn": 2.15}}, "run_times": ["r²SCAN+rVV10 relaxation, perturbation theory with a field and Allen–Feldman sums in our DFT code (99 atoms): 677 s on 16 vCPUs (AMD EPYC)."]}